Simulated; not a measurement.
{"material": "amorphous SrO on GaAs", "family": "amorphous insulators on silicon, germanium and other cubic channels", "design": {"channel": "GaAs", "host": "Sr", "guest": null, "share": 0.2, "nitrogen": 0}, "what": "one periodic stack of amorphous SrO and GaAs(001), with two interfaces", "formula": "Ga48Sr63As40O75", "method": "A stack is periodic, with two abrupt interfaces on GaAs(001), and has no native oxide, interlayer, hydrogen or fixed charge. Both of the channel's faces end in Ga. The insulator has just enough extra anions to take the electrons of the faces' cut bonds. The insulator was melted and quenched between the faces by the learned potential PET-MAD, with every mass set to 25 u, under restraints that keep the channel whole, its back bonds free of anions, the anions apart and the film unpolarised. Then r²SCAN relaxed it for up to about eight steps at one k-point, with the channel's inner planes held, and lined up the two sides by the potentials at their atoms. The insulator's edges are medians over 6 cells of the glass alone, which PET-MAD quenched and r²SCAN relaxed. They are from PBE0 with 1/ε∞ of exact exchange, in one snapshot of PET-MAD's zero-point and 300 K vibrations. The channel's edges are HSE06's at r²SCAN's lattice, with the valence edge raised as spin–orbit coupling raises r²SCAN's. The code is our DFT code, but for the channel's lattice and spin–orbit shift and the glass's ε∞, which are VASP's.", "check_against_measurements": {"summary": "This method failed its check, against internal photoemission from one group on 12 channels and photoemission from seven groups on silicon. Between channels, a change in the insulator's conduction edge over the channel's valence edge was 0.68 eV off (root mean square), where 0.5 was allowed and predicting no change gives 0.70. A change of insulator was 0.69 eV off for electrons, against 0.64, and 0.87 for holes, against 0.92. Without silica, both were about twice as far off as predicting no change. Against internal photoemission, the conduction edges of insulators other than silica lay 0.5 eV too low on silicon, on average, and 0.5 eV too high on germanium. Barriers for holes were 0.7 eV too high on average, and Al₂O₃'s and HfO₂'s on silicon 0.9 to 2.3 eV too high. Nine of the alloy channels weren't compared, SiGe among them. The channel's gap, which the barrier for electrons subtracts, is unchecked, as are the density, the permittivity and the bonds.", "properties": {}}, "caveats": ["The potential feels no long-range field, and it sets where the ions near the interface end up, and so the interface's dipole. Melting eight pairs again in r²SCAN moved their mean barriers by up to 0.7 eV, and the standard errors leave that out.", "A stack has a gap if r²SCAN gives it over 0.3 eV at its one k-point. The others are averaged in, and the mean is unsound if they are the majority.", "By our own rule, a cell is partly crystallised if its cations' strongest Bragg peak is over half a perfect crystal's. Glassy ones have 0.15 to 0.4 of it, and some lie between.", "The hybrid's gaps of these glasses can miss those of real films by about 2 eV either way. Silica's is 9.9 eV against a measured 8.9 (Afanas'ev and Stesmans, 2000)."], "this_stack": {"electron_barrier_ev": 1.409, "hole_barrier_ev": 1.485, "r2scan_gap_at_one_k_point_ev": 1.712}, "mean_of_all_stacks": {"electron_barrier_ev": 1.093, "hole_barrier_ev": 1.801, "percent_with_a_gap": 80.0}, "partly_crystallised": false, "strongest_bragg_peak_of_the_cations": 0.277, "mean_atom_of_the_channel_faces": {"bonds_to_insulator_anions": 2.0, "bonds_to_insulator_cations": 0.0, "bonds_along_the_face": 0.0, "share_with_under_four_bonds": 0.0}, "largest_force_left_ev_angstrom": 0.442, "quench_ps": 13.8, "structure_from_learned_potential": {"lattice_angstrom": [[11.336, 0.0, 0.0], [0.0, 11.336, 0.0], [0.0, 0.0, 38.419]], "sites_fractional": [["Ga", 0.0096, 0.0117, 0.3698], ["Ga", 0.2236, 0.2298, 0.3736], ["Ga", 0.9745, 0.4825, 0.3724], ["Ga", 0.2599, 0.7721, 0.3723], ["Ga", 0.4803, 0.9895, 0.3727], ["Ga", 0.7698, 0.2589, 0.3647], ["Ga", 0.5133, 0.5226, 0.3659], ["Ga", 0.727, 0.7338, 0.3724], ["As", 0.1246, 0.3777, 0.3358], ["As", 0.3717, 0.1284, 0.3348], ["As", 0.1225, 0.8742, 0.3335], ["As", 0.3706, 0.634, 0.3323], ["As", 0.6221, 0.3736, 0.3316], ["As", 0.8801, 0.1219, 0.3301], ["As", 0.6234, 0.8795, 0.3351], ["As", 0.8746, 0.6296, 0.3351], ["Ga", 0.0039, 0.2532, 0.2953], ["Ga", 0.2489, 0.0004, 0.296], ["Ga", 0.9994, 0.7488, 0.296], ["Ga", 0.2501, 0.4998, 0.2963], ["Ga", 0.4978, 0.2483, 0.2952], ["Ga", 0.749, 0.9984, 0.2953], ["Ga", 0.5004, 0.7543, 0.2955], ["Ga", 0.7509, 0.5033, 0.2959], ["As", 0.125, 0.125, 0.2582], ["As", 0.375, 0.375, 0.2582], ["As", 0.125, 0.625, 0.2582], ["As", 0.375, 0.875, 0.2582], ["As", 0.625, 0.125, 0.2582], ["As", 0.875, 0.375, 0.2582], ["As", 0.625, 0.625, 0.2582], ["As", 0.875, 0.875, 0.2582], ["Ga", 0.0, 0.0, 0.2213], ["Ga", 0.25, 0.25, 0.2213], ["Ga", 0.0, 0.5, 0.2213], ["Ga", 0.25, 0.75, 0.2213], ["Ga", 0.5, 0.0, 0.2213], ["Ga", 0.75, 0.25, 0.2213], ["Ga", 0.5, 0.5, 0.2213], ["Ga", 0.75, 0.75, 0.2213], ["As", 0.125, 0.375, 0.1844], ["As", 0.375, 0.125, 0.1844], ["As", 0.125, 0.875, 0.1844], ["As", 0.375, 0.625, 0.1844], ["As", 0.625, 0.375, 0.1844], ["As", 0.875, 0.125, 0.1844], ["As", 0.625, 0.875, 0.1844], ["As", 0.875, 0.625, 0.1844], ["Ga", 0.0, 0.25, 0.1475], ["Ga", 0.25, 0.0, 0.1475], ["Ga", 0.0, 0.75, 0.1475], ["Ga", 0.25, 0.5, 0.1475], ["Ga", 0.5, 0.25, 0.1475], ["Ga", 0.75, 0.0, 0.1475], ["Ga", 0.5, 0.75, 0.1475], ["Ga", 0.75, 0.5, 0.1475], ["As", 0.125, 0.125, 0.1107], ["As", 0.375, 0.375, 0.1107], ["As", 0.125, 0.625, 0.1107], ["As", 0.375, 0.875, 0.1107], ["As", 0.625, 0.125, 0.1107], ["As", 0.875, 0.375, 0.1107], ["As", 0.625, 0.625, 0.1107], ["As", 0.875, 0.875, 0.1107], ["Ga", 0.0026, 0.998, 0.074], ["Ga", 0.2494, 0.2508, 0.0738], ["Ga", 0.9989, 0.5018, 0.074], ["Ga", 0.2545, 0.7467, 0.0737], ["Ga", 0.5006, 0.9993, 0.0734], ["Ga", 0.7529, 0.2479, 0.0739], ["Ga", 0.5014, 0.4987, 0.0737], ["Ga", 0.7482, 0.7518, 0.0734], ["As", 0.1262, 0.3782, 0.0373], ["As", 0.376, 0.1291, 0.0351], ["As", 0.1306, 0.8744, 0.0379], ["As", 0.381, 0.6219, 0.0346], ["As", 0.6309, 0.3771, 0.0378], ["As", 0.8794, 0.1214, 0.0362], ["As", 0.6256, 0.8763, 0.0358], ["As", 0.8733, 0.6273, 0.0358], ["Ga", 0.9846, 0.2671, 0.0017], ["Ga", 0.2705, 0.9796, 0.0003], ["Ga", 0.0178, 0.737, 0.002], ["Ga", 0.2355, 0.5175, 0.9994], ["Ga", 0.526, 0.2391, 0.0011], ["Ga", 0.737, 0.0182, 0.9995], ["Ga", 0.4906, 0.7619, 0.998], ["Ga", 0.7681, 0.4836, 0.9995], ["Sr", 0.5505, 0.7301, 0.8786], ["O", 0.8726, 0.3689, 0.9833], ["O", 0.6468, 0.6258, 0.7242], ["Sr", 0.2704, 0.2388, 0.9582], ["Sr", 0.9835, 0.2121, 0.4292], ["O", 0.8803, 0.3498, 0.4696], ["O", 0.0036, 0.9354, 0.8058], ["Sr", 0.792, 0.5413, 0.5634], ["O", 0.8544, 0.2623, 0.5711], ["Sr", 0.637, 0.3191, 0.8346], ["O", 0.009, 0.4521, 0.8854], ["Sr", 0.0106, 0.9708, 0.6886], ["Sr", 0.188, 0.5721, 0.5469], ["O", 0.6263, 0.7928, 0.6523], ["O", 0.988, 0.1719, 0.6539], ["O", 0.7096, 0.2097, 0.406], ["Sr", 0.2143, 0.1789, 0.627], ["O", 0.02, 0.5375, 0.4145], ["O", 0.8054, 0.0351, 0.7182], ["Sr", 0.7627, 0.1562, 0.6706], ["O", 0.2054, 0.7348, 0.4153], ["Sr", 0.5273, 0.1363, 0.4834], ["Sr", 0.2316, 0.5118, 0.4218], ["Sr", 0.734, 0.774, 0.49], ["O", 0.7479, 0.8542, 0.7732], ["O", 0.7155, 0.0528, 0.6092], ["Sr", 0.6573, 0.5216, 0.6497], ["O", 0.069, 0.4515, 0.6644], ["Sr", 0.5369, 0.9647, 0.9448], ["Sr", 0.3193, 0.0503, 0.7046], ["O", 0.1283, 0.1074, 0.3883], ["O", 0.4725, 0.8986, 0.5706], ["Sr", 0.52, 0.6789, 0.5923], ["O", 0.2699, 0.2669, 0.419], ["O", 0.9231, 0.4384, 0.7352], ["O", 0.9215, 0.7122, 0.4768], ["Sr", 0.0642, 0.2845, 0.7034], ["Sr", 0.2481, 0.9672, 0.8762], ["Sr", 0.3281, 0.8276, 0.7864], ["Sr", 0.7511, 0.8223, 0.7091], ["Sr", 0.0357, 0.456, 0.9447], ["O", 0.4841, 0.2989, 0.9584], ["O", 0.3219, 0.0084, 0.4925], ["O", 0.6786, 0.3469, 0.6825], ["Sr", 0.7317, 0.414, 0.4338], ["Sr", 0.938, 0.0845, 0.6002], ["O", 0.5648, 0.5163, 0.8846], ["Sr", 0.8457, 0.0629, 0.7816], ["Sr", 0.5123, 0.9847, 0.6341], ["O", 0.6394, 0.138, 0.7994], ["Sr", 0.9476, 0.4396, 0.7953], ["O", 0.4629, 0.9452, 0.8903], ["O", 0.4219, 0.2529, 0.527], ["O", 0.7305, 0.797, 0.4167], ["O", 0.7091, 0.0194, 0.4955], ["Sr", 0.4888, 0.2754, 0.4066], ["Sr", 0.6521, 0.2452, 0.5835], ["Sr", 0.7875, 0.5265, 0.8724], ["Sr", 0.7168, 0.4285, 0.7383], ["Sr", 0.6425, 0.6826, 0.7867], ["O", 0.447, 0.1941, 0.609], ["O", 0.0187, 0.6349, 0.8177], ["O", 0.0627, 0.1424, 0.4838], ["Sr", 0.7081, 0.2963, 0.9395], ["O", 0.3802, 0.8712, 0.3885], ["Sr", 0.2767, 0.0038, 0.4308], ["O", 0.2138, 0.3952, 0.5972], ["Sr", 0.7308, 0.0095, 0.4265], ["O", 0.3768, 0.8693, 0.9836], ["O", 0.8779, 0.36, 0.3853], ["Sr", 0.1163, 0.9574, 0.5155], ["Sr", 0.9539, 0.7704, 0.7728], ["O", 0.7143, 0.5192, 0.9561], ["Sr", 0.2626, 0.4663, 0.6538], ["O", 0.2793, 0.2702, 0.6818], ["O", 0.4438, 0.5758, 0.6479], ["Sr", 0.9388, 0.5785, 0.6862], ["Sr", 0.5223, 0.9891, 0.832], ["Sr", 0.9764, 0.7548, 0.421], ["O", 0.1224, 0.6243, 0.9838], ["O", 0.4408, 0.4969, 0.4081], ["O", 0.6405, 0.602, 0.385], ["O", 0.9891, 0.8058, 0.9599], ["O", 0.9842, 0.8975, 0.6275], ["O", 0.6165, 0.4511, 0.5916], ["Sr", 0.4828, 0.7194, 0.6926], ["Sr", 0.9934, 0.0229, 0.9469], ["O", 0.2896, 0.9809, 0.647], ["Sr", 0.8831, 0.2084, 0.5121], ["O", 0.6313, 0.1309, 0.9829], ["O", 0.4986, 0.0522, 0.4175], ["O", 0.2157, 0.0192, 0.9568], ["O", 0.7356, 0.4791, 0.8062], ["Sr", 0.5961, 0.0237, 0.7444], ["O", 0.7199, 0.747, 0.5595], ["O", 0.1284, 0.0803, 0.7313], ["Sr", 0.6682, 0.9465, 0.556], ["O", 0.4915, 0.7761, 0.8201], ["O", 0.1442, 0.0575, 0.572], ["O", 0.2638, 0.4549, 0.956], ["O", 0.8458, 0.5782, 0.6255], ["O", 0.7659, 0.2961, 0.8822], ["Sr", 0.2028, 0.7837, 0.9448], ["O", 0.3149, 0.0052, 0.818], ["Sr", 0.1753, 0.8719, 0.6041], ["O", 0.4043, 0.5868, 0.5477], ["O", 0.5489, 0.735, 0.9538], ["O", 0.9508, 0.7745, 0.7103], ["O", 0.9817, 0.233, 0.8091], ["O", 0.0553, 0.2379, 0.9594], ["O", 0.5596, 0.3287, 0.4611], ["O", 0.228, 0.4742, 0.4841], ["Sr", 0.1346, 0.0924, 0.7922], ["Sr", 0.4969, 0.5116, 0.9417], ["Sr", 0.4116, 0.3904, 0.5762], ["Sr", 0.507, 0.7188, 0.4218], ["Sr", 0.9951, 0.404, 0.6052], ["Sr", 0.1485, 0.5815, 0.8593], ["Sr", 0.9989, 0.5179, 0.484], ["O", 0.4309, 0.8786, 0.7363], ["O", 0.1976, 0.788, 0.5451], ["Sr", 0.3907, 0.7911, 0.5195], ["Sr", 0.4553, 0.4883, 0.4914], ["Sr", 0.3562, 0.0785, 0.5583], ["O", 0.1693, 0.769, 0.8852], ["Sr", 0.4833, 0.2779, 0.6674], ["Sr", 0.8138, 0.7868, 0.618], ["Sr", 0.9635, 0.2336, 0.87], ["O", 0.0375, 0.0344, 0.8881], ["O", 0.9889, 0.5045, 0.5471], ["O", 0.7685, 0.9579, 0.9568], ["O", 0.5365, 0.6882, 0.4796], ["Sr", 0.7767, 0.7441, 0.9463], ["O", 0.5386, 0.0962, 0.6892], ["Sr", 0.2393, 0.2596, 0.4884], ["O", 0.9379, 0.9809, 0.4111], ["O", 0.7716, 0.738, 0.8851], ["Sr", 0.9666, 0.8444, 0.8614]]}, "structure_after_r2scan": {"lattice_angstrom": [[11.336, 0.0, 0.0], [0.0, 11.336, 0.0], [0.0, 0.0, 38.419]], "sites_fractional": [["Ga", 0.008, 0.014, 0.3691], ["Ga", 0.2198, 0.229, 0.3732], ["Ga", 0.9726, 0.4825, 0.3717], ["Ga", 0.2603, 0.7702, 0.3703], ["Ga", 0.4783, 0.9886, 0.371], ["Ga", 0.7702, 0.258, 0.3647], ["Ga", 0.5123, 0.5189, 0.3643], ["Ga", 0.7272, 0.7317, 0.3703], ["As", 0.1223, 0.3767, 0.3349], ["As", 0.3688, 0.1284, 0.3338], ["As", 0.1209, 0.8748, 0.3327], ["As", 0.3689, 0.6307, 0.3311], ["As", 0.6226, 0.3707, 0.3307], ["As", 0.8798, 0.1229, 0.3291], ["As", 0.6238, 0.8803, 0.3339], ["As", 0.8744, 0.6281, 0.3336], ["Ga", 0.0036, 0.2534, 0.295], ["Ga", 0.2481, 0.9998, 0.2958], ["Ga", 0.9992, 0.7484, 0.2956], ["Ga", 0.248, 0.4975, 0.2959], ["Ga", 0.4967, 0.2469, 0.2951], ["Ga", 0.7491, 0.9984, 0.2951], ["Ga", 0.5003, 0.7542, 0.2956], ["Ga", 0.7501, 0.5021, 0.2958], ["As", 0.125, 0.125, 0.2582], ["As", 0.375, 0.375, 0.2582], ["As", 0.125, 0.625, 0.2582], ["As", 0.375, 0.875, 0.2582], ["As", 0.625, 0.125, 0.2582], ["As", 0.875, 0.375, 0.2582], ["As", 0.625, 0.625, 0.2582], ["As", 0.875, 0.875, 0.2582], ["Ga", 0.0, 0.0, 0.2213], ["Ga", 0.25, 0.25, 0.2213], ["Ga", 0.0, 0.5, 0.2213], ["Ga", 0.25, 0.75, 0.2213], ["Ga", 0.5, 0.0, 0.2213], ["Ga", 0.75, 0.25, 0.2213], ["Ga", 0.5, 0.5, 0.2213], ["Ga", 0.75, 0.75, 0.2213], ["As", 0.125, 0.375, 0.1844], ["As", 0.375, 0.125, 0.1844], ["As", 0.125, 0.875, 0.1844], ["As", 0.375, 0.625, 0.1844], ["As", 0.625, 0.375, 0.1844], ["As", 0.875, 0.125, 0.1844], ["As", 0.625, 0.875, 0.1844], ["As", 0.875, 0.625, 0.1844], ["Ga", 0.0, 0.25, 0.1475], ["Ga", 0.25, 0.0, 0.1475], ["Ga", 0.0, 0.75, 0.1475], ["Ga", 0.25, 0.5, 0.1475], ["Ga", 0.5, 0.25, 0.1475], ["Ga", 0.75, 0.0, 0.1475], ["Ga", 0.5, 0.75, 0.1475], ["Ga", 0.75, 0.5, 0.1475], ["As", 0.125, 0.125, 0.1107], ["As", 0.375, 0.375, 0.1107], ["As", 0.125, 0.625, 0.1107], ["As", 0.375, 0.875, 0.1107], ["As", 0.625, 0.125, 0.1107], ["As", 0.875, 0.375, 0.1107], ["As", 0.625, 0.625, 0.1107], ["As", 0.875, 0.875, 0.1107], ["Ga", 0.0031, 0.997, 0.0739], ["Ga", 0.25, 0.2495, 0.0737], ["Ga", 0.9991, 0.5011, 0.0738], ["Ga", 0.2543, 0.7465, 0.0734], ["Ga", 0.5009, 0.9982, 0.0733], ["Ga", 0.753, 0.2472, 0.0737], ["Ga", 0.5021, 0.4974, 0.0736], ["Ga", 0.7484, 0.7507, 0.0734], ["As", 0.125, 0.375, 0.0374], ["As", 0.3737, 0.1248, 0.0351], ["As", 0.129, 0.8723, 0.0372], ["As", 0.3792, 0.6188, 0.0346], ["As", 0.6288, 0.3737, 0.0372], ["As", 0.8777, 0.118, 0.036], ["As", 0.6242, 0.873, 0.0357], ["As", 0.8707, 0.624, 0.0356], ["Ga", 0.9839, 0.2636, 0.0016], ["Ga", 0.2704, 0.9752, 0.9992], ["Ga", 0.0156, 0.7329, 0.0016], ["Ga", 0.2329, 0.5134, 0.9991], ["Ga", 0.5233, 0.233, 0.0008], ["Ga", 0.7352, 0.0137, 0.9989], ["Ga", 0.4886, 0.7581, 0.9977], ["Ga", 0.7673, 0.4785, 0.9987], ["Sr", 0.5469, 0.7205, 0.8783], ["O", 0.8714, 0.3637, 0.983], ["O", 0.6354, 0.5995, 0.721], ["Sr", 0.2684, 0.2359, 0.9579], ["Sr", 0.9692, 0.202, 0.4313], ["O", 0.8813, 0.3562, 0.4684], ["O", 0.9886, 0.9195, 0.8079], ["Sr", 0.7913, 0.5349, 0.5643], ["O", 0.8566, 0.2555, 0.5789], ["Sr", 0.6328, 0.3003, 0.8334], ["O", 0.0, 0.4451, 0.8846], ["Sr", 0.0066, 0.9492, 0.6905], ["Sr", 0.1819, 0.5545, 0.5468], ["O", 0.6231, 0.7757, 0.653], ["O", 0.9887, 0.1524, 0.6553], ["O", 0.7108, 0.2051, 0.4056], ["Sr", 0.2077, 0.161, 0.628], ["O", 0.0217, 0.5464, 0.4121], ["O", 0.8027, 0.0116, 0.7196], ["Sr", 0.7629, 0.1314, 0.6724], ["O", 0.2063, 0.7454, 0.4143], ["Sr", 0.5164, 0.1227, 0.4833], ["Sr", 0.2325, 0.512, 0.42], ["Sr", 0.7284, 0.7646, 0.4906], ["O", 0.7279, 0.8323, 0.7728], ["O", 0.717, 0.0326, 0.6112], ["Sr", 0.6482, 0.5212, 0.6499], ["O", 0.0677, 0.4378, 0.6667], ["Sr", 0.5343, 0.9592, 0.9439], ["Sr", 0.3139, 0.0297, 0.7056], ["O", 0.1266, 0.1067, 0.3886], ["O", 0.4666, 0.8876, 0.5694], ["Sr", 0.5122, 0.6646, 0.59], ["O", 0.2687, 0.2785, 0.4164], ["O", 0.9041, 0.405, 0.7325], ["O", 0.926, 0.7239, 0.4767], ["Sr", 0.0611, 0.2651, 0.7045], ["Sr", 0.244, 0.9583, 0.8776], ["Sr", 0.309, 0.8078, 0.7873], ["Sr", 0.7453, 0.8008, 0.7097], ["Sr", 0.0316, 0.4525, 0.9443], ["O", 0.4817, 0.2921, 0.9581], ["O", 0.3153, 0.9893, 0.4909], ["O", 0.6735, 0.3273, 0.6738], ["Sr", 0.7248, 0.4085, 0.4344], ["Sr", 0.9366, 0.0668, 0.6014], ["O", 0.5602, 0.5089, 0.8852], ["Sr", 0.8351, 0.0474, 0.7828], ["Sr", 0.5095, 0.9669, 0.6334], ["O", 0.6288, 0.1214, 0.798], ["Sr", 0.938, 0.42, 0.7925], ["O", 0.4601, 0.9321, 0.8893], ["O", 0.4003, 0.2441, 0.5243], ["O", 0.7335, 0.7899, 0.4148], ["O", 0.6775, 0.9812, 0.4915], ["Sr", 0.4867, 0.2705, 0.4059], ["Sr", 0.6651, 0.2484, 0.5989], ["Sr", 0.7772, 0.513, 0.8736], ["Sr", 0.7013, 0.4001, 0.7347], ["Sr", 0.6229, 0.6583, 0.7848], ["O", 0.4469, 0.1824, 0.6086], ["O", 0.0403, 0.6048, 0.8084], ["O", 0.061, 0.1416, 0.4848], ["Sr", 0.7056, 0.2864, 0.9399], ["O", 0.3858, 0.8635, 0.3848], ["Sr", 0.2708, 0.9783, 0.4298], ["O", 0.2086, 0.3854, 0.5975], ["Sr", 0.7214, 0.0009, 0.4272], ["O", 0.3753, 0.8641, 0.9825], ["O", 0.8759, 0.3615, 0.385], ["Sr", 0.1074, 0.9457, 0.515], ["Sr", 0.9406, 0.7526, 0.7752], ["O", 0.7159, 0.5133, 0.9549], ["Sr", 0.2604, 0.4527, 0.6541], ["O", 0.2737, 0.2533, 0.6821], ["O", 0.4336, 0.5718, 0.646], ["Sr", 0.9295, 0.5581, 0.6879], ["Sr", 0.5118, 0.9692, 0.83], ["Sr", 0.9722, 0.762, 0.4201], ["O", 0.1187, 0.6188, 0.9838], ["O", 0.4432, 0.4931, 0.4066], ["O", 0.639, 0.6011, 0.3815], ["O", 0.9874, 0.7994, 0.9592], ["O", 0.9837, 0.8807, 0.6291], ["O", 0.6114, 0.4537, 0.5898], ["Sr", 0.4719, 0.7088, 0.6918], ["Sr", 0.9941, 0.0189, 0.9485], ["O", 0.2887, 0.9658, 0.647], ["Sr", 0.9284, 0.2631, 0.5211], ["O", 0.6283, 0.1249, 0.9827], ["O", 0.493, 0.0482, 0.4159], ["O", 0.2173, 0.0157, 0.9556], ["O", 0.7252, 0.4626, 0.804], ["Sr", 0.5888, 0.9977, 0.7451], ["O", 0.719, 0.7402, 0.5591], ["O", 0.125, 0.0607, 0.7323], ["Sr", 0.6614, 0.9416, 0.5552], ["O", 0.4761, 0.7554, 0.8199], ["O", 0.1394, 0.0416, 0.5725], ["O", 0.2633, 0.4534, 0.9556], ["O", 0.8443, 0.5671, 0.6255], ["O", 0.7588, 0.2838, 0.8819], ["Sr", 0.2019, 0.7729, 0.9446], ["O", 0.3036, 0.9877, 0.8185], ["Sr", 0.173, 0.8545, 0.6041], ["O", 0.3944, 0.5724, 0.5462], ["O", 0.5471, 0.7289, 0.9538], ["O", 0.9441, 0.7532, 0.7128], ["O", 0.9688, 0.2154, 0.8088], ["O", 0.0536, 0.2338, 0.9593], ["O", 0.5537, 0.3174, 0.4608], ["O", 0.2223, 0.472, 0.4816], ["Sr", 0.1232, 0.0737, 0.7934], ["Sr", 0.4951, 0.5056, 0.9427], ["Sr", 0.4086, 0.3742, 0.5749], ["Sr", 0.5101, 0.7143, 0.421], ["Sr", 0.9919, 0.3928, 0.6092], ["Sr", 0.1402, 0.5735, 0.858], ["Sr", 0.001, 0.5278, 0.4801], ["O", 0.418, 0.8592, 0.7374], ["O", 0.1891, 0.7725, 0.5446], ["Sr", 0.3827, 0.7805, 0.5184], ["Sr", 0.4493, 0.4783, 0.4909], ["Sr", 0.3489, 0.0685, 0.5574], ["O", 0.1581, 0.7616, 0.8852], ["Sr", 0.4752, 0.2543, 0.668], ["Sr", 0.8076, 0.779, 0.6183], ["Sr", 0.9583, 0.2261, 0.8702], ["O", 0.0351, 0.0307, 0.8891], ["O", 0.9817, 0.4675, 0.5417], ["O", 0.7686, 0.9547, 0.9561], ["O", 0.533, 0.674, 0.4785], ["Sr", 0.774, 0.7381, 0.9464], ["O", 0.5365, 0.075, 0.6897], ["Sr", 0.2383, 0.2559, 0.4833], ["O", 0.9319, 0.9807, 0.4094], ["O", 0.7694, 0.7269, 0.8849], ["Sr", 0.9582, 0.8459, 0.8655]]}, "definitions": "The barrier for holes is the channel's valence edge less the insulator's, and that for electrons is the insulator's conduction edge less the channel's. By our own rule, the glass's valence edge passes over one filled level for every 20 anions, which in oxides usually puts it 0.2 to 0.7 eV under the highest, and with nitrogen can put it further. Its conduction edge passes over up to as many empty levels that are spread over fewer than ten atoms.", "run_times": ["r²SCAN and HSE06 on the channel's crystal in our DFT code (8 atoms): 46 s on 16 vCPUs (Intel Xeon).", "melt, quench and vibrations of the glass with PET-MAD, 6 runs (100 atoms): 852 to 1,405 s each on 4 vCPUs (AMD EPYC, Intel Xeon).", "r²SCAN relaxation of the glass in our DFT code, 6 runs (100 atoms): 129 to 1,080 s each on 16 vCPUs (AMD EPYC, Intel Xeon).", "levels of the glass in our DFT code, once with HSE06 and twice with dielectric-dependent PBE0, 6 runs (100 atoms): 289 to 394 s each on 16 vCPUs (AMD EPYC, Intel Xeon).", "melt and quench of the insulator on the channel with PET-MAD, 10 runs (226 atoms): 656 to 1,716 s each on 16 vCPUs (AMD EPYC, Intel Xeon).", "r²SCAN relaxation of the stack in our DFT code, 10 runs (226 atoms): 315 to 795 s each on 16 vCPUs (Intel Xeon)."]}